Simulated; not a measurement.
{"formula": "V4Mo3Pd", "space_group": "P4/mmm", "property": "Bader charges", "method": {"name": "r²SCAN, with Bader's analysis of the density", "program": "our DFT code", "known_error": "In our tests on over 100 crystals, our DFT code's and VASP's mean charges of an element differed by 0.01 e in the median, and by about 0.3 e at most, in perchlorates, where our DFT code's match a calculation with all the electrons."}, "notes": ["Sites are numbered by element in the order of the structure's list, and are given only where an element's atoms differ by 0.05 e or more.", "A Bader charge is not an oxidation state: in a salt it's usually smaller, and in an alloy it also counts how the atoms share the space.", "Our own script averages the atoms' charges, and gives any maximum of the density on a bond between two like atoms of a non-metal or metalloid to those atoms.", "Electrons between the atoms, as in an electride, count as an atom's unless the density has a maximum there."], "structure": {"cell": {"a": 4.318, "c": 6.105}, "sites": [["V", "4i", 0, 0.5, 0.242], ["Mo", "1a", 0, 0, 0], ["Mo", "1b", 0, 0, 0.5], ["Mo", "1c", 0.5, 0.5, 0], ["Pd", "1d", 0.5, 0.5, 0.5]], "relaxed_in": "r²SCAN", "starting_structure": "a calculated one from the Alexandria database"}, "values": {"mean_charges_e": {"V": 0.78, "Mo": -0.59, "Pd": -1.35}, "charges_of_unlike_sites_e": {"Mo1": -0.63, "Mo2": -0.48, "Mo3": -0.65}, "mean_basin_volumes_Å3": {"V": 10.6, "Mo": 17.6, "Pd": 18.8}}, "ground_state": {"method": "r²SCAN", "program": "our DFT code", "energy_above_hull_meV_per_atom": 38, "magnetic_order": "none"}, "run_times": {"this_property": ["Our DFT code, r²SCAN single point with Bader charges (8 atoms, 768 k-points): 34 s on 4 vCPUs (AMD EPYC)."]}}